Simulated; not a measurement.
{"material": "amorphous Sb₂₈Se₅₂Te₂₀", "nominal_atomic_percent": {"Sb": 28.0, "Se": 52.0, "Te": 20.0}, "how_its_cells_were_made": "A learned potential (a NEP) cooled 6 melts of about 100 atoms (starting temperature 1200 K) at 0.7 K/ps, under 0.3 GPa, and another, PET-MAD, annealed them. VASP, in r²SCAN+rVV10 without spin, then relaxed each glass's atoms and volume at 0 K. The melts were cooled under a load, which was chosen to bring six trial glasses near their measured densities. So fast a quench leaves more disorder than a real glass has, and the composition may really crystallise or unmix.", "cell": "Number 3 of 6. One cell's values scatter about the glass's.", "atoms_in_the_cell": {"Sb": 28, "Se": 52, "Te": 20}, "structure": {"method": "A learned potential's quench, last relaxed in r²SCAN+rVV10 by our DFT code.", "cubic_cell_side_angstrom": 14.652, "positions_angstrom": {"Sb": [[8.59, 3.01, 2.16], [7.15, 9.39, 14.06], [11.96, 8.0, 9.21], [13.62, 9.47, 14.46], [0.93, 8.09, 10.27], [12.21, 1.0, 12.5], [0.77, 4.35, 8.56], [8.11, 0.8, 8.7], [5.01, 6.15, 7.29], [7.54, 14.59, 5.1], [10.62, 4.47, 11.77], [4.62, 9.0, 4.47], [14.46, 0.93, 1.12], [3.66, 6.94, 14.16], [12.16, 3.9, 2.08], [11.95, 11.83, 12.21], [3.89, 0.68, 2.96], [13.49, 12.56, 4.86], [10.85, 12.27, 1.24], [4.3, 10.19, 11.55], [7.68, 12.72, 11.44], [4.36, 1.73, 7.05], [8.03, 8.75, 10.3], [7.2, 13.76, 1.25], [11.73, 2.43, 8.9], [8.72, 7.63, 5.78], [12.24, 7.78, 2.97], [1.87, 3.77, 14.5]], "Se": [[6.06, 0.28, 11.0], [7.74, 10.15, 5.48], [13.43, 3.45, 7.11], [9.94, 1.83, 11.38], [2.04, 9.22, 13.5], [9.98, 9.62, 8.78], [2.34, 5.33, 12.4], [8.22, 5.41, 12.21], [3.05, 11.15, 4.63], [2.68, 9.94, 8.13], [11.12, 9.77, 0.55], [5.73, 7.96, 12.31], [10.39, 3.01, 0.27], [13.41, 2.73, 10.84], [5.46, 11.57, 13.38], [0.46, 6.87, 8.0], [2.71, 7.28, 4.73], [12.05, 8.65, 5.74], [4.0, 6.36, 9.74], [12.24, 6.37, 6.25], [8.98, 10.2, 12.36], [4.7, 8.94, 7.38], [4.61, 8.96, 1.61], [12.46, 6.21, 0.87], [9.31, 13.24, 9.35], [12.79, 12.94, 7.35], [10.24, 3.92, 3.89], [6.68, 6.34, 4.72], [13.79, 9.86, 9.7], [6.08, 14.21, 7.54], [9.44, 1.11, 6.39], [12.88, 13.79, 10.83], [5.94, 3.48, 8.34], [2.19, 12.46, 11.14], [10.43, 4.71, 9.19], [5.37, 13.11, 3.02], [13.38, 5.76, 4.26], [1.67, 13.63, 1.83], [2.84, 1.26, 9.42], [13.08, 0.3, 3.99], [13.9, 12.01, 13.97], [13.99, 3.4, 14.2], [1.74, 6.13, 1.35], [11.25, 11.38, 4.22], [9.45, 7.87, 2.99], [9.09, 0.31, 2.69], [8.38, 11.49, 1.71], [11.64, 7.58, 11.76], [7.35, 6.96, 8.09], [1.13, 0.94, 13.46], [2.59, 14.44, 5.17], [10.29, 13.41, 13.51]], "Te": [[13.99, 6.43, 11.99], [9.04, 6.89, 14.11], [0.07, 9.46, 2.44], [2.59, 13.38, 8.88], [3.73, 5.63, 2.98], [2.68, 13.6, 14.1], [7.68, 6.21, 1.98], [2.63, 10.45, 1.02], [7.26, 1.51, 12.89], [2.32, 3.95, 6.21], [1.26, 2.81, 2.79], [1.2, 10.16, 6.05], [6.36, 11.02, 9.52], [5.35, 4.52, 0.49], [9.47, 11.88, 6.11], [5.92, 2.37, 4.47], [4.42, 3.92, 10.42], [0.66, 1.53, 5.3], [0.03, 14.52, 8.01], [4.98, 1.76, 14.56]]}}, "density": {"method": "The volume that VASP's r²SCAN+rVV10 gave after the learned potential's quench.", "known_error": "It was about 4% under the measured density in 32 chalcogenide glasses and films.", "g_per_cm3": 5.32}, "thermal_conductivity": {"method": "Calculated by the harmonic theory of Allen and Feldman, in r²SCAN+rVV10 without spin, by our plane-wave PAW DFT code. That relaxed the cell's atoms again at its volume, to 0.003 eV/Å, and found its force constants by perturbation theory, at 300 eV and Γ. They were interpolated to 4×4×4 wavevectors, with the long-ranged forces of the Born charges. A mode's diffusivity sums its couplings to the others by the heat flux, and we gave that sum's delta function a Gaussian's standard deviation of 0.31 meV, which is four spacings of the lower half of the modes. The modes have Bose–Einstein statistics, and the structure is frozen at every temperature. Anharmonicity, the long free paths of sound waves, any electrons' heat and a film's interfaces are left out.", "known_error": "It usually reads low, and it failed its check on changes. For about 35 chalcogenide glasses and films at room temperature, it gave a median of about 0.75 of the measured value, and 0.6 to 1.15 for eight in ten. Most bulk selenides read about 0.7, as did Ge₂Sb₂Te₅, the best-measured film, while one laboratory's films and two Te-rich glasses mostly read high. It followed the changes among bulk Ge–Ga–Se glasses, but among like tellurides it did worse than assuming none. Other temperatures are unchecked, and many such glasses soften or crystallise below 600 K.", "at_300_k_w_per_m_k": 0.166, "along_x_y_and_z_at_300_k_w_per_m_k": [0.155, 0.164, 0.18], "by_temperature_w_per_m_k": {"100 K": 0.151, "150 K": 0.16, "200 K": 0.163, "250 K": 0.165, "300 K": 0.166, "400 K": 0.167, "500 K": 0.168, "600 K": 0.168}}, "run_times": ["r²SCAN+rVV10 relaxation, perturbation theory with a field and Allen–Feldman sums in our DFT code (100 atoms): 1,021 s on 16 vCPUs (AMD EPYC)."]}